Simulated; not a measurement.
{"film": "amorphous InGaZnO₄ of low density (5.53 g/cm³)", "defect": "one H in an oxygen vacancy", "method": "Plane-wave PAW DFT in VASP 6.6.1, with the potentials In_d, Ga_d_GW, Zn, O and H, at 450 eV, in a periodic amorphous cell of about 72 metal atoms, made self-consistent at the one k-point (¼, ¼, ¼). Each run begins with a rough one in PBEsol, which in a charged cell gives a BRMIX warning, as it starts from neutral atoms. Every run is a single point at a structure that r²SCAN relaxed in our DFT code, in a cell that a learned potential had quenched. A defect's structure is a minimum from a search about one site. It needn't be the lowest there, nor its charge the stable one. The cell has one defect for about 100 O, and a uniform background cancels any charge. Its O are matched to the perfect film's by the least movement, which also names any vacant site, and a distance from the defect is from the nearest of that site and its H. r²SCAN and LAK are meta-GGAs, and HSE06 is a screened hybrid. A hyperfine coupling, as ESR or ENDOR sees it, is between the cell's one unpaired electron and a nucleus, with the atoms at rest, scalar relativity and no spin–orbit coupling. It has an isotropic (Fermi contact) part and a dipolar one, and its principal values include both. The core's polarisation is included for O, and left out for the metals. The nuclear g-factors are 5.586 for ¹H, −0.758 for ¹⁷O, 1.231 for ¹¹⁵In, 1.344 for ⁶⁹Ga and 0.350 for ⁶⁷Zn, from PySCF's table. An atom's spin is that within its own sphere, so the atoms' spins add up to less than one, and H's small sphere holds only about 37% of a neutral H atom's. The spread is the share of the atoms over which the spin lies, by the participation ratio of their spins' sizes. The pattern's standard deviation is that in field of all the ESR lines together, resolved splittings included, from the couplings of all the cell's In, Ga and H, taken as those isotopes, over all directions, at a g of 2 and in a much greater field. It isn't one line's width, and where one nucleus gives most of it, ESR may see separate lines. In, Ga and Zn count as bonded to O within 2.65, 2.35 and 2.5 Å, and to H within 2.45, 2.2 and 2.25, and H to O within 1.3.", "film's_making": "The film is modelled by 8 cubic, periodic and stoichiometric cells of 168 atoms, with no surface and no hydrogen of their own. A learned potential cooled each from a melt, at 10 K/ps from 1,900 to 700 K, in a swollen box that it then released, which left it less dense, with wider voids. r²SCAN relaxed the cells to zero pressure, though a cube keeps a shear stress of about 1 GPa, and aged them: it put a vacancy (neutral, and +2) or a proton at each O, or a hydride beside each metal atom, relaxed, undid that and relaxed again, and kept any form that was over 0.04 eV lower with no O–O or metal–metal bond. A wider search can still find lower ones. A sputtered or ALD film isn't made so, and its structure may differ.", "known_errors": "Such a form is almost never the stable one, and many sites have none. Of about 2,100, 99% lay over the mean of the two neighbouring charges in HSE06, and a neutral H atom by 1.7 to 3.2 eV. In eight small radicals in r²SCAN, each element's largest principal values were on average within 3% of those of PySCF with all electrons. In another, whose spin lies in a p orbital of O, r²SCAN's isotropic part there was 50% too large, and HSE06's 4%. At a Zn with spin in its d shell, the core's term that is left out can exceed the isotropic coupling. In six defects' cells in r²SCAN, four k-points moved the largest isotropic coupling by at most 3%, though in three the gap closed, so a larger cell, which wasn't tried, might not hold the electron so. LAK's and HSE06's values are at r²SCAN's structure, and would differ at their own. No second code has repeated a film.", "lab_check": "Against the largest principal values at ten nuclei, of interstitial Zn in ZnSe, H in CaF₂, muonium in MgO and the radicals ZnH, GaO and InO, HSE06's median miss was 5%, with eight within 30%, which passes our bars of 15% and three quarters. r²SCAN's was 5%, and LAK's 6%. But the only Ga and In among them, in GaO and InO, were 46 and 68% too small in HSE06, 30 and 44% in r²SCAN, and 10 and 12% in LAK. We found no measured coupling of a vacancy, or in a film.", "series": "Hyperfine couplings: single H atoms in oxygen vacancies in amorphous InGaZnO₄ of low density (5.53 g/cm³)", "cell": {"name": "cell 2, site 166", "atoms_with_no_defect": "In24 Ga24 Zn24 O96", "side_Å": 12.94, "film's_density_g/cm³": 5.53}, "charge": "0", "hydrogen_is": "H on metal", "metals_about_the_vacant_site_in_the_perfect_film": "In3Ga", "atoms_within_4_Å_of_the_defect_or_described_below,_by_their_numbers_in_this_cell,_xyz_in_Å": "the vacant site: 0.21 3.12 -0.48; H 167: 0.00 0.00 0.00; Ga 43: -0.46 -0.16 -1.61; In 2: -0.97 -0.63 1.53; In 18: 1.95 2.89 -1.29; Zn 55: -1.54 4.27 -0.39; O 140: -0.94 3.69 1.37; In 0: 0.71 2.46 1.66; O 89: 2.10 1.60 0.40; O 126: 0.59 1.21 -2.35; O 156: -1.70 3.46 -2.38; O 121: -0.24 -1.90 -2.00; O 145: -2.15 0.52 -1.72; In 13: 2.71 -0.43 0.58; O 143: -0.42 1.02 2.69; O 165: -1.98 -2.11 0.41; O 104: 1.76 -2.28 0.65; Ga 30: -0.34 2.47 -3.33; O 119: -2.91 0.24 1.22; O 95: 1.01 3.75 -3.53; Zn 65: 1.43 -2.67 -1.18; O 83: 2.57 -1.01 -1.74; O 154: -1.12 6.18 -0.24; O 109: 2.00 -0.33 2.69; O 108: 3.50 4.11 -0.62; O 139: 1.51 6.38 -0.60; O 91: -0.33 -2.26 2.74; In 20: -3.39 -0.93 -0.64; O 106: -3.47 3.26 0.17; Ga 32: 0.42 -6.26 0.85; O 161: 3.24 1.98 -2.74; O 158: 1.77 3.44 3.16; In 22: 4.76 3.29 0.82", "about_this_form": ["A wider search in r²SCAN has since found a lower form at this site and charge."], "electrons": "one more than O²⁻, OH⁻, H⁻ and H₂ need", "spin's_spread": {"r²SCAN": 0.051, "LAK": 0.047, "HSE06": 0.037}, "atom_with_the_most_spin_in_its_sphere": {"r²SCAN": "In 18", "LAK": "In 18", "HSE06": "In 18"}, "nuclei,_which_are_any_H_and_the_atoms_with_the_most_spin_or_contact_density": [{"nucleus": "¹H of atom 167", "neighbours_(and_how_many_O_each_metal_has)": "Ga at 1.68 Å (3 O), In at 1.92 Å (4 O); nearest O at 2.67 and 2.71 Å", "spin_in_s,_p_and_d": {"r²SCAN": "0.002 0.000 0.000", "LAK": "0.002 0.000 0.000", "HSE06": "0.002 0.000 0.000"}, "isotropic_coupling_MHz": {"r²SCAN": 7.6, "LAK": 6.6, "HSE06": 6.5}, "principal_values_MHz": {"r²SCAN": [6.4, 6.8, 9.6], "LAK": [5.4, 5.7, 8.7], "HSE06": [5.2, 5.5, 8.7]}}, {"nucleus": "¹¹⁵In of atom 18", "neighbours": "O at 2.08, 2.13, 2.14, 2.41 and 2.58 Å; nearest metal Ga at 3.10 Å", "from_the_defect_Å": 1.93, "in_the_perfect_film": "O at 2.06, 2.07, 2.13, 2.21, 2.33 and 2.46 Å; nearest metal Ga at 3.05 Å", "moved_from_there_Å": 0.17, "spin_in_s,_p_and_d": {"r²SCAN": "0.122 0.063 0.003", "LAK": "0.131 0.069 0.000", "HSE06": "0.147 0.064 0.005"}, "isotropic_coupling_MHz": {"r²SCAN": 3813, "LAK": 3849, "HSE06": 4199}, "principal_values_MHz": {"r²SCAN": [3745, 3750, 3944], "LAK": [3773, 3780, 3993], "HSE06": [4123, 4130, 4343]}}, {"nucleus": "¹⁷O of atom 89", "neighbours_(and_how_many_O_each_metal_has)": "In at 2.07 Å (4 O), In at 2.13 Å (5 O), In at 2.13 Å (5 O)", "from_the_defect_Å": 2.58, "in_the_perfect_film": "In at 2.09 Å (5 O), In at 2.21 Å (6 O), In at 2.22 Å (6 O), In at 2.45 Å (6 O)", "moved_from_there_Å": 0.53, "spin_in_s,_p_and_d": {"r²SCAN": "0.010 0.051 0.000", "LAK": "0.010 0.056 0.000", "HSE06": "0.012 0.051 0.000"}, "isotropic_coupling_MHz": {"r²SCAN": -94, "LAK": -94, "HSE06": -103}, "principal_values_MHz": {"r²SCAN": [-83, -84, -115], "LAK": [-84, -84, -114], "HSE06": [-91, -92, -125]}}, {"nucleus": "¹⁷O of atom 108", "neighbours_(and_how_many_O_each_metal_has)": "Zn at 1.95 Å (4 O), In at 2.08 Å (5 O), In at 2.08 Å (5 O)", "from_the_defect_Å": 3.44, "in_the_perfect_film": "Zn at 1.91 Å (4 O), In at 2.07 Å (6 O), In at 2.08 Å (6 O)", "moved_from_there_Å": 0.12, "spin_in_s,_p_and_d": {"r²SCAN": "0.006 0.052 0.000", "LAK": "0.006 0.055 0.000", "HSE06": "0.006 0.051 0.000"}, "isotropic_coupling_MHz": {"r²SCAN": -50.4, "LAK": -51.5, "HSE06": -53.5}, "principal_values_MHz": {"r²SCAN": [-40.1, -40.3, -70.8], "LAK": [-41.5, -42.0, -71.1], "HSE06": [-42.8, -43.2, -74.5]}}, {"nucleus": "¹¹⁵In of atom 0", "neighbours": "O at 2.07, 2.07, 2.08 and 2.10 Å; nearest metal Zn at 3.09 Å", "from_the_defect_Å": 2.3, "in_the_perfect_film": "O at 2.10, 2.13, 2.15, 2.22, 2.24 and 2.34 Å; nearest metal Zn at 3.07 Å", "moved_from_there_Å": 0.56, "spin_in_s,_p_and_d": {"r²SCAN": "0.016 0.004 0.002", "LAK": "0.013 0.003 0.002", "HSE06": "0.016 0.005 0.002"}, "isotropic_coupling_MHz": {"r²SCAN": 489, "LAK": 400, "HSE06": 464}, "principal_values_MHz": {"r²SCAN": [481, 482, 504], "LAK": [390, 393, 417], "HSE06": [455, 457, 481]}}, {"nucleus": "¹¹⁵In of atom 13", "neighbours": "O at 2.08, 2.13, 2.13, 2.22 and 2.39 Å; nearest metal Zn at 3.13 Å", "from_the_defect_Å": 2.81, "in_the_perfect_film": "O at 2.09, 2.10, 2.13, 2.14 and 2.42 Å; nearest metal Zn at 2.95 Å", "moved_from_there_Å": 0.53, "spin_in_s,_p_and_d": {"r²SCAN": "0.010 0.005 0.001", "LAK": "0.010 0.006 0.001", "HSE06": "0.011 0.006 0.001"}, "isotropic_coupling_MHz": {"r²SCAN": 310, "LAK": 271, "HSE06": 299}, "principal_values_MHz": {"r²SCAN": [304, 304, 323], "LAK": [265, 265, 284], "HSE06": [292, 293, 313]}}, {"nucleus": "¹¹⁵In of atom 22", "neighbours": "O at 2.08, 2.09, 2.17, 2.18 and 2.23 Å; nearest metal Ga at 2.96 Å", "from_the_defect_Å": 4.73, "in_the_perfect_film": "O at 2.08, 2.11, 2.15, 2.31, 2.32 and 2.45 Å; nearest metal Ga at 3.05 Å", "moved_from_there_Å": 0.28, "spin_in_s,_p_and_d": {"r²SCAN": "0.004 0.001 0.001", "LAK": "0.004 0.001 0.000", "HSE06": "0.004 0.001 0.000"}, "isotropic_coupling_MHz": {"r²SCAN": 136, "LAK": 111, "HSE06": 126}, "principal_values_MHz": {"r²SCAN": [133, 134, 140], "LAK": [108, 109, 115], "HSE06": [123, 124, 130]}}], "ESR_pattern's_standard_deviation_mT": {"whole": {"r²SCAN": 396.4, "LAK": 398.5, "HSE06": 435.0}, "without_the_nucleus_that_adds_most": {"r²SCAN": 63.0, "LAK": 52.3, "HSE06": 59.5}}, "run_times": ["r²SCAN single point with spin, and hyperfine couplings, in VASP (168 atoms): 2,350 s on 16 vCPUs (Intel Xeon).", "LAK single point with spin, and hyperfine couplings, in VASP (168 atoms): 4,920 s on 16 vCPUs (AMD EPYC).", "HSE06 single point with spin, and hyperfine couplings, in VASP (168 atoms): 3,477 s on 32 vCPUs (AMD EPYC)."]}